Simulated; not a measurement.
{"material": "amorphous Ge₀.₉Si₀.₁O₂ on 4H-SiC", "family": "amorphous insulators on GaN and silicon carbide", "design": {"channel": "4H-SiC", "host": "Ge", "guest": "Si", "share": 0.1, "nitrogen": 0}, "what": "one periodic stack of amorphous Ge₀.₉Si₀.₁O₂ and 4H-SiC(0001), with two interfaces", "formula": "C120Ge32H24O84Si124", "method": "Quenched from the melt with the learned potential PET-MAD, and partly relaxed in r²SCAN with the channel's inner planes held. The barriers use this stack's line-up, HSE06 edges for the channel, and dielectric-dependent PBE0 edges for the vibrating glass. The channel is two mirrored halves, whose backs are capped with hydrogen and face each other across a gap.", "check_against_measurements": {"summary": "Barriers for holes were compared with 18 photoemission values from three groups, mostly of simple oxides on GaN. A change of insulator within one group's values was 0.63 eV off, against 1.03 eV for predicting no change, but among the metal oxides alone it was hardly better than predicting no change. Barriers for electrons failed the same check (1.6 eV off, no better than no change), and oxynitrides, the interface's own dipole and the other properties are unchecked.", "properties": {"barrier for holes": {"bar": "missed, with an error in a change of 0.63 eV, where 0.5 was allowed and predicting no change gives 1.03", "least_change_taken_as_resolved": "0.65 eV"}}, "failed": {"barrier for electrons": "an error in a change of 1.63 eV, against a bar of 0.50 and 1.60 for predicting no change"}}, "known_limit": "Against 12 measured cases on GaN and SiC, ten of this method's conduction edges were within about 0.8 eV, as often high as low. MgO's was about 3 eV too low, and that of an oxide of Al and Ti 1.5 eV too high. So a change in the barrier for electrons between insulators was no better than predicting none.", "caveats": ["By our own rule, a cell is partly crystallised if its cations' strongest Bragg peak is over half a perfect crystal's. Glassy ones have 0.15 to 0.4 of it, and some lie between.", "The hybrid's gaps of these glasses can miss those of real films by about 2 eV either way. Silica's is 9.9 eV against a measured 8.9 (Afanas'ev and Stesmans, 2000), and MgO's barriers on GaN are 2.3 eV for holes and 0.1 for electrons, against a measured 1.2 and 2.8 (Supardan and colleagues, 2019)."], "quench_ps": 13.8, "partly_crystallised": false, "strongest_bragg_peak_of_the_cations": 0.246, "barriers_ev": {"electrons": 0.534, "holes": 3.59}, "r2scan_gap_at_one_k_point_ev": 1.866, "largest_force_left_ev_angstrom": 0.296, "structure_from_learned_potential": {"lattice_angstrom": [[9.228, 5.328, 0.0], [-9.228, 5.328, 0.0], [0.0, 0.0, 47.681]], "sites_fractional": [["Si", 0.001, 0.4977, 0.5757], ["Si", 0.1621, 0.8302, 0.5736], ["Si", 0.0025, 0.9962, 0.576], ["Si", 0.1665, 0.3309, 0.5737], ["Si", 0.3269, 0.659, 0.5759], ["Si", 0.3326, 0.1691, 0.5749], ["Si", 0.4979, 0.4983, 0.5747], ["Si", 0.6662, 0.8335, 0.5747], ["Si", 0.4982, 0.9992, 0.5744], ["Si", 0.6649, 0.3308, 0.5748], ["Si", 0.8314, 0.6642, 0.5755], ["Si", 0.8275, 0.1657, 0.5758], ["C", 0.165, 0.6644, 0.5614], ["C", 0.3315, 0.0008, 0.562], ["C", 0.1655, 0.1644, 0.5614], ["C", 0.3323, 0.4981, 0.5609], ["C", 0.4955, 0.8295, 0.5626], ["C", 0.4997, 0.3329, 0.5615], ["C", 0.665, 0.6652, 0.562], ["C", 0.8353, 0.0013, 0.5629], ["C", 0.6641, 0.1651, 0.5607], ["C", 0.8332, 0.4978, 0.5625], ["C", 0.9957, 0.83, 0.5609], ["C", 0.9977, 0.33, 0.562], ["Si", 0.1663, 0.6659, 0.5221], ["Si", 0.3332, 0.0006, 0.5222], ["Si", 0.1662, 0.166, 0.522], ["Si", 0.3333, 0.5, 0.5219], ["Si", 0.4987, 0.8322, 0.5225], ["Si", 0.4998, 0.3331, 0.522], ["Si", 0.6664, 0.6664, 0.5223], ["Si", 0.8342, 0.0007, 0.5227], ["Si", 0.6664, 0.1665, 0.5218], ["Si", 0.8336, 0.4998, 0.5225], ["Si", 0.9986, 0.8326, 0.5219], ["Si", 0.9992, 0.3325, 0.5223], ["C", 0.1667, 0.5, 0.5088], ["C", 0.3333, 0.8333, 0.5088], ["C", 0.1667, 1.0, 0.5088], ["C", 0.3333, 0.3333, 0.5088], ["C", 0.5, 0.6667, 0.5088], ["C", 0.5, 0.1667, 0.5088], ["C", 0.6667, 0.5, 0.5088], ["C", 0.8333, 0.8333, 0.5088], ["C", 0.6667, 1.0, 0.5088], ["C", 0.8333, 0.3333, 0.5088], ["C", 0.0, 0.6667, 0.5088], ["C", 0.0, 0.1667, 0.5088], ["Si", 0.1667, 0.5, 0.4691], ["Si", 0.3333, 0.8333, 0.4691], ["Si", 0.1667, 1.0, 0.4691], ["Si", 0.3333, 0.3333, 0.4691], ["Si", 0.5, 0.6667, 0.4691], ["Si", 0.5, 0.1667, 0.4691], ["Si", 0.6667, 0.5, 0.4691], ["Si", 0.8333, 0.8333, 0.4691], ["Si", 0.6667, 1.0, 0.4691], ["Si", 0.8333, 0.3333, 0.4691], ["Si", 0.0, 0.6667, 0.4691], ["Si", 0.0, 0.1667, 0.4691], ["C", 0.1667, 0.6667, 0.4559], ["C", 0.3333, 0.0, 0.4559], ["C", 0.1667, 0.1667, 0.4559], ["C", 0.3333, 0.5, 0.4559], ["C", 0.5, 0.8333, 0.4559], ["C", 0.5, 0.3333, 0.4559], ["C", 0.6667, 0.6667, 0.4559], ["C", 0.8333, 0.0, 0.4559], ["C", 0.6667, 0.1667, 0.4559], ["C", 0.8333, 0.5, 0.4559], ["C", 0.0, 0.8333, 0.4559], ["C", 0.0, 0.3333, 0.4559], ["Si", 0.1667, 0.6667, 0.4163], ["Si", 0.3333, 0.0, 0.4163], ["Si", 0.1667, 0.1667, 0.4163], ["Si", 0.3333, 0.5, 0.4163], ["Si", 0.5, 0.8333, 0.4163], ["Si", 0.5, 0.3333, 0.4163], ["Si", 0.6667, 0.6667, 0.4163], ["Si", 0.8333, 0.0, 0.4163], ["Si", 0.6667, 0.1667, 0.4163], ["Si", 0.8333, 0.5, 0.4163], ["Si", 0.0, 0.8333, 0.4163], ["Si", 0.0, 0.3333, 0.4163], ["C", 1.0, 0.5, 0.4032], ["C", 0.1667, 0.8333, 0.4032], ["C", 0.0, 0.0, 0.4032], ["C", 0.1667, 0.3333, 0.4032], ["C", 0.3333, 0.6667, 0.4032], ["C", 0.3333, 0.1667, 0.4032], ["C", 0.5, 0.5, 0.4032], ["C", 0.6667, 0.8333, 0.4032], ["C", 0.5, 1.0, 0.4032], ["C", 0.6667, 0.3333, 0.4032], ["C", 0.8333, 0.6667, 0.4032], ["C", 0.8333, 0.1667, 0.4032], ["Si", 1.0, 0.5, 0.3635], ["Si", 0.1667, 0.8333, 0.3635], ["Si", 0.0, 0.0, 0.3635], ["Si", 0.1667, 0.3333, 0.3635], ["Si", 0.3333, 0.6667, 0.3635], ["Si", 0.3333, 0.1667, 0.3635], ["Si", 0.5, 0.5, 0.3635], ["Si", 0.6667, 0.8333, 0.3635], ["Si", 0.5, 1.0, 0.3635], ["Si", 0.6667, 0.3333, 0.3635], ["Si", 0.8333, 0.6667, 0.3635], ["Si", 0.8333, 0.1667, 0.3635], ["C", 0.1667, 0.6667, 0.3503], ["C", 0.3333, 0.0, 0.3503], ["C", 0.1667, 0.1667, 0.3503], ["C", 0.3333, 0.5, 0.3503], ["C", 0.5, 0.8333, 0.3503], ["C", 0.5, 0.3333, 0.3503], ["C", 0.6667, 0.6667, 0.3503], ["C", 0.8333, 0.0, 0.3503], ["C", 0.6667, 0.1667, 0.3503], ["C", 0.8333, 0.5, 0.3503], ["C", 0.0, 0.8333, 0.3503], ["C", 0.0, 0.3333, 0.3503], ["H", 0.1667, 0.6667, 0.3278], ["H", 0.3333, 0.0, 0.3278], ["H", 0.1667, 0.1667, 0.3278], ["H", 0.3333, 0.5, 0.3278], ["H", 0.5, 0.8333, 0.3278], ["H", 0.5, 0.3333, 0.3278], ["H", 0.6667, 0.6667, 0.3278], ["H", 0.8333, 0.0, 0.3278], ["H", 0.6667, 0.1667, 0.3278], ["H", 0.8333, 0.5, 0.3278], ["H", 0.0, 0.8333, 0.3278], ["H", 0.0, 0.3333, 0.3278], ["Si", 0.0039, 0.5109, 0.0001], ["Si", 0.1671, 0.8419, 0.0001], ["Si", 0.9966, 0.0026, 0.0001], ["Si", 0.1696, 0.3406, 0.9994], ["Si", 0.3339, 0.6709, 0.0014], ["Si", 0.3341, 0.1702, 0.0004], ["Si", 0.4984, 0.5066, 0.9991], ["Si", 0.6719, 0.8459, 0.9998], ["Si", 0.4982, 0.9993, 0.0008], ["Si", 0.6634, 0.3318, 0.0008], ["Si", 0.8322, 0.6651, 0.9992], ["Si", 0.8334, 0.1783, 0.0004], ["C", 0.1688, 0.6755, 0.0134], ["C", 0.334, 0.0041, 0.0138], ["C", 0.1657, 0.1699, 0.0123], ["C", 0.3337, 0.5036, 0.0141], ["C", 0.5021, 0.8359, 0.0137], ["C", 0.4999, 0.3392, 0.0125], ["C", 0.6684, 0.6729, 0.0115], ["C", 0.8359, 0.0104, 0.0135], ["C", 0.6639, 0.1671, 0.0141], ["C", 0.8321, 0.5003, 0.0132], ["C", 0.9971, 0.835, 0.0128], ["C", 0.0031, 0.3417, 0.0126], ["Si", 0.1669, 0.6683, 0.0529], ["Si", 0.3333, 0.0005, 0.053], ["Si", 0.1663, 0.1673, 0.0524], ["Si", 0.3334, 0.5003, 0.0531], ["Si", 0.5006, 0.8337, 0.053], ["Si", 0.4999, 0.3346, 0.0525], ["Si", 0.6669, 0.6677, 0.0521], ["Si", 0.8338, 0.0019, 0.0529], ["Si", 0.6661, 0.1664, 0.0532], ["Si", 0.8332, 0.5001, 0.0528], ["Si", 0.9992, 0.8333, 0.0526], ["Si", 0.0008, 0.3349, 0.0525], ["C", 0.1667, 0.5, 0.0659], ["C", 0.3333, 0.8333, 0.0659], ["C", 0.1667, 1.0, 0.0659], ["C", 0.3333, 0.3333, 0.0659], ["C", 0.5, 0.6667, 0.0659], ["C", 0.5, 0.1667, 0.0659], ["C", 0.6667, 0.5, 0.0659], ["C", 0.8333, 0.8333, 0.0659], ["C", 0.6667, 1.0, 0.0659], ["C", 0.8333, 0.3333, 0.0659], ["C", 0.0, 0.6667, 0.0659], ["C", 0.0, 0.1667, 0.0659], ["Si", 0.1667, 0.5, 0.1056], ["Si", 0.3333, 0.8333, 0.1056], ["Si", 0.1667, 1.0, 0.1056], ["Si", 0.3333, 0.3333, 0.1056], ["Si", 0.5, 0.6667, 0.1056], ["Si", 0.5, 0.1667, 0.1056], ["Si", 0.6667, 0.5, 0.1056], ["Si", 0.8333, 0.8333, 0.1056], ["Si", 0.6667, 1.0, 0.1056], ["Si", 0.8333, 0.3333, 0.1056], ["Si", 0.0, 0.6667, 0.1056], ["Si", 0.0, 0.1667, 0.1056], ["C", 0.1667, 0.6667, 0.1188], ["C", 0.3333, 0.0, 0.1188], ["C", 0.1667, 0.1667, 0.1188], ["C", 0.3333, 0.5, 0.1188], ["C", 0.5, 0.8333, 0.1188], ["C", 0.5, 0.3333, 0.1188], ["C", 0.6667, 0.6667, 0.1188], ["C", 0.8333, 0.0, 0.1188], ["C", 0.6667, 0.1667, 0.1188], ["C", 0.8333, 0.5, 0.1188], ["C", 0.0, 0.8333, 0.1188], ["C", 0.0, 0.3333, 0.1188], ["Si", 0.1667, 0.6667, 0.1584], ["Si", 0.3333, 0.0, 0.1584], ["Si", 0.1667, 0.1667, 0.1584], ["Si", 0.3333, 0.5, 0.1584], ["Si", 0.5, 0.8333, 0.1584], ["Si", 0.5, 0.3333, 0.1584], ["Si", 0.6667, 0.6667, 0.1584], ["Si", 0.8333, 0.0, 0.1584], ["Si", 0.6667, 0.1667, 0.1584], ["Si", 0.8333, 0.5, 0.1584], ["Si", 0.0, 0.8333, 0.1584], ["Si", 0.0, 0.3333, 0.1584], ["C", 1.0, 0.5, 0.1715], ["C", 0.1667, 0.8333, 0.1715], ["C", 0.0, 0.0, 0.1715], ["C", 0.1667, 0.3333, 0.1715], ["C", 0.3333, 0.6667, 0.1715], ["C", 0.3333, 0.1667, 0.1715], ["C", 0.5, 0.5, 0.1715], ["C", 0.6667, 0.8333, 0.1715], ["C", 0.5, 1.0, 0.1715], ["C", 0.6667, 0.3333, 0.1715], ["C", 0.8333, 0.6667, 0.1715], ["C", 0.8333, 0.1667, 0.1715], ["Si", 1.0, 0.5, 0.2112], ["Si", 0.1667, 0.8333, 0.2112], ["Si", 0.0, 0.0, 0.2112], ["Si", 0.1667, 0.3333, 0.2112], ["Si", 0.3333, 0.6667, 0.2112], ["Si", 0.3333, 0.1667, 0.2112], ["Si", 0.5, 0.5, 0.2112], ["Si", 0.6667, 0.8333, 0.2112], ["Si", 0.5, 1.0, 0.2112], ["Si", 0.6667, 0.3333, 0.2112], ["Si", 0.8333, 0.6667, 0.2112], ["Si", 0.8333, 0.1667, 0.2112], ["C", 0.1667, 0.6667, 0.2245], ["C", 0.3333, 0.0, 0.2245], ["C", 0.1667, 0.1667, 0.2245], ["C", 0.3333, 0.5, 0.2245], ["C", 0.5, 0.8333, 0.2245], ["C", 0.5, 0.3333, 0.2245], ["C", 0.6667, 0.6667, 0.2245], ["C", 0.8333, 0.0, 0.2245], ["C", 0.6667, 0.1667, 0.2245], ["C", 0.8333, 0.5, 0.2245], ["C", 0.0, 0.8333, 0.2245], ["C", 0.0, 0.3333, 0.2245], ["H", 0.1667, 0.6667, 0.2469], ["H", 0.3333, 0.0, 0.2469], ["H", 0.1667, 0.1667, 0.2469], ["H", 0.3333, 0.5, 0.2469], ["H", 0.5, 0.8333, 0.2469], ["H", 0.5, 0.3333, 0.2469], ["H", 0.6667, 0.6667, 0.2469], ["H", 0.8333, 0.0, 0.2469], ["H", 0.6667, 0.1667, 0.2469], ["H", 0.8333, 0.5, 0.2469], ["H", 0.0, 0.8333, 0.2469], ["H", 0.0, 0.3333, 0.2469], ["O", 0.824, 0.6527, 0.6093], ["O", 0.5271, 0.8677, 0.8284], ["O", 0.7724, 0.8209, 0.919], ["O", 0.3951, 0.7205, 0.743], ["O", 0.8282, 0.2015, 0.9662], ["O", 0.7844, 0.9708, 0.8728], ["Ge", 0.1366, 0.9431, 0.6327], ["O", 0.9605, 0.2917, 0.8722], ["O", 0.0573, 0.9274, 0.712], ["O", 0.9858, 0.9954, 0.9655], ["Ge", 0.035, 0.6358, 0.8314], ["O", 0.9804, 0.4423, 0.827], ["Ge", 0.6212, 0.9885, 0.796], ["O", 0.6546, 0.3317, 0.8341], ["O", 0.6589, 0.8447, 0.7887], ["Ge", 0.3446, 0.819, 0.6549], ["Ge", 0.649, 0.1659, 0.6258], ["O", 0.8037, 0.1675, 0.6101], ["Ge", 0.3322, 0.519, 0.9502], ["Ge", 0.0825, 0.7921, 0.7256], ["Ge", 0.1099, 0.4066, 0.851], ["O", 0.3025, 0.9519, 0.6479], ["O", 0.1211, 0.8947, 0.8737], ["O", 0.1522, 0.0991, 0.6562], ["O", 0.4985, 0.5495, 0.8186], ["O", 0.0127, 0.4889, 0.6097], ["O", 0.1802, 0.3383, 0.6083], ["O", 0.0268, 0.3277, 0.6524], ["O", 0.6132, 0.3151, 0.7052], ["Ge", 0.512, 0.7118, 0.8086], ["O", 0.5598, 0.705, 0.8784], ["O", 0.4891, 0.9846, 0.967], ["O", 0.3271, 0.1803, 0.6098], ["O", 0.1728, 0.3364, 0.8251], ["O", 0.3344, 0.6592, 0.799], ["O", 0.227, 0.4895, 0.7079], ["Ge", 0.9354, 0.1275, 0.8856], ["Ge", 0.4182, 0.8992, 0.739], ["Ge", 0.4005, 0.6968, 0.8927], ["O", 0.3297, 0.0562, 0.6971], ["O", 0.3353, 0.1642, 0.9663], ["O", 0.4822, 0.3144, 0.6563], ["Ge", 0.1491, 0.4707, 0.6284], ["O", 0.9848, 0.7094, 0.9163], ["Si", 0.7299, 0.8091, 0.8859], ["O", 0.6441, 0.1231, 0.9249], ["O", 0.5273, 0.5341, 0.6959], ["O", 0.1941, 0.6199, 0.6556], ["Ge", 0.2707, 0.5837, 0.7655], ["Ge", 0.6815, 0.8635, 0.6438], ["O", 0.0079, 0.8066, 0.6553], ["Ge", 0.3318, 0.3968, 0.8053], ["O", 0.7056, 0.7266, 0.6571], ["Ge", 0.3684, 0.8713, 0.8425], ["O", 0.5503, 0.028, 0.7167], ["O", 0.5141, 0.8355, 0.6544], ["Ge", 0.9119, 0.5768, 0.9424], ["Ge", 0.8401, 0.9617, 0.943], ["O", 0.2474, 0.5703, 0.8631], ["O", 0.7989, 0.3959, 0.7785], ["Ge", 0.1865, 0.6149, 0.6936], ["Si", 0.496, 0.9715, 0.9329], ["O", 0.2054, 0.7801, 0.8249], ["Ge", 0.3786, 0.3415, 0.6308], ["Si", 0.9755, 0.7454, 0.8835], ["Si", 0.7432, 0.259, 0.9451], ["O", 0.1674, 0.0721, 0.9193], ["Ge", 0.1834, 0.0985, 0.6964], ["O", 0.2974, 0.4316, 0.7705], ["O", 0.0957, 0.1467, 0.8712], ["O", 0.6729, 0.8382, 0.6081], ["O", 0.0446, 0.6276, 0.7079], ["O", 0.3315, 0.6647, 0.9673], ["O", 0.8287, 0.647, 0.9647], ["O", 0.152, 0.8267, 0.6071], ["O", 0.9354, 0.6945, 0.7492], ["O", 0.8299, 0.7459, 0.8735], ["O", 0.6894, 0.882, 0.966], ["Ge", 0.4617, 0.2167, 0.8361], ["O", 0.9771, 0.6172, 0.8656], ["O", 0.6588, 0.3124, 0.9667], ["O", 0.3038, 0.4189, 0.6552], ["O", 0.3067, 0.6324, 0.6099], ["O", 0.657, 0.3182, 0.6094], ["O", 0.6189, 0.1429, 0.6617], ["O", 0.8219, 0.0274, 0.6558], ["O", 0.0894, 0.5394, 0.7654], ["O", 0.7604, 0.15, 0.8097], ["O", 0.9147, 0.1203, 0.9221], ["O", 0.4925, 0.4882, 0.609], ["O", 0.3607, 0.9876, 0.9216], ["O", 0.3266, 0.7964, 0.6931], ["Ge", 0.2482, 0.0142, 0.9441], ["Ge", 0.5166, 0.136, 0.6926], ["O", 0.0203, 0.9889, 0.61], ["O", 0.8302, 0.4049, 0.9259], ["O", 0.3768, 0.2604, 0.8095], ["O", 0.936, 0.65, 0.8045], ["O", 0.0148, 0.5365, 0.9661], ["Ge", 0.9456, 0.5737, 0.7718], ["Ge", 0.3373, 0.4266, 0.6927], ["Ge", 0.8336, 0.6814, 0.6454], ["O", 0.3727, 0.8364, 0.8773], ["O", 0.1639, 0.8577, 0.9656], ["O", 0.5035, 0.9914, 0.7721], ["O", 0.2422, 0.8656, 0.7459], ["O", 0.4832, 0.5125, 0.9647], ["O", 0.1844, 0.3605, 0.965], ["Ge", 0.2033, 0.078, 0.8833], ["O", 0.3775, 0.1945, 0.8694], ["O", 0.7783, 0.5274, 0.6662], ["O", 0.3185, 0.5359, 0.9144], ["O", 0.4432, 0.0478, 0.8298], ["Ge", 0.7857, 0.3262, 0.8122], ["Ge", 0.0021, 0.1569, 0.6616], ["Ge", 0.607, 0.4372, 0.6814], ["O", 0.0451, 0.1567, 0.6965], ["O", 0.5084, 0.011, 0.6087], ["O", 0.4907, 0.8271, 0.9217], ["O", 0.3087, 0.2739, 0.7105]]}, "structure_after_r2scan": {"lattice_angstrom": [[9.228, 5.328, 0.0], [-9.228, 5.328, 0.0], [0.0, 0.0, 47.681]], "sites_fractional": [["Si", 1.0, 0.496, 0.5752], ["Si", 0.1621, 0.829, 0.5731], ["Si", 0.0029, 0.9947, 0.5762], ["Si", 0.1663, 0.3309, 0.5732], ["Si", 0.3282, 0.6619, 0.5764], ["Si", 0.3324, 0.1678, 0.5746], ["Si", 0.498, 0.4971, 0.5746], ["Si", 0.6662, 0.8317, 0.5745], ["Si", 0.4979, 0.9976, 0.5739], ["Si", 0.6644, 0.329, 0.5745], ["Si", 0.8312, 0.6621, 0.5752], ["Si", 0.8279, 0.1641, 0.5752], ["C", 0.165, 0.6632, 0.5615], ["C", 0.3312, 0.9995, 0.5619], ["C", 0.1653, 0.1639, 0.5616], ["C", 0.3327, 0.4994, 0.5615], ["C", 0.4965, 0.8292, 0.5624], ["C", 0.4995, 0.3321, 0.5615], ["C", 0.6651, 0.6639, 0.562], ["C", 0.8353, 0.9994, 0.563], ["C", 0.664, 0.1639, 0.5606], ["C", 0.8326, 0.4963, 0.5624], ["C", 0.9956, 0.8287, 0.5609], ["C", 0.9976, 0.3291, 0.5617], ["Si", 0.1663, 0.6656, 0.5221], ["Si", 0.3332, 0.0005, 0.522], ["Si", 0.166, 0.1657, 0.522], ["Si", 0.3335, 0.5004, 0.5221], ["Si", 0.4987, 0.8319, 0.5224], ["Si", 0.4999, 0.3329, 0.5219], ["Si", 0.6664, 0.6661, 0.5222], ["Si", 0.8344, 0.0003, 0.5226], ["Si", 0.6664, 0.1663, 0.5217], ["Si", 0.8336, 0.4994, 0.5224], ["Si", 0.9984, 0.8323, 0.5219], ["Si", 0.9991, 0.3322, 0.5221], ["C", 0.1667, 0.5, 0.5088], ["C", 0.3333, 0.8333, 0.5088], ["C", 0.1667, 1.0, 0.5088], ["C", 0.3333, 0.3333, 0.5088], ["C", 0.5, 0.6667, 0.5088], ["C", 0.5, 0.1667, 0.5088], ["C", 0.6667, 0.5, 0.5088], ["C", 0.8333, 0.8333, 0.5088], ["C", 0.6667, 1.0, 0.5088], ["C", 0.8333, 0.3333, 0.5088], ["C", 0.0, 0.6667, 0.5088], ["C", 0.0, 0.1667, 0.5088], ["Si", 0.1667, 0.5, 0.4691], ["Si", 0.3333, 0.8333, 0.4691], ["Si", 0.1667, 1.0, 0.4691], ["Si", 0.3333, 0.3333, 0.4691], ["Si", 0.5, 0.6667, 0.4691], ["Si", 0.5, 0.1667, 0.4691], ["Si", 0.6667, 0.5, 0.4691], ["Si", 0.8333, 0.8333, 0.4691], ["Si", 0.6667, 1.0, 0.4691], ["Si", 0.8333, 0.3333, 0.4691], ["Si", 0.0, 0.6667, 0.4691], ["Si", 0.0, 0.1667, 0.4691], ["C", 0.1667, 0.6667, 0.4559], ["C", 0.3333, 0.0, 0.4559], ["C", 0.1667, 0.1667, 0.4559], ["C", 0.3333, 0.5, 0.4559], ["C", 0.5, 0.8333, 0.4559], ["C", 0.5, 0.3333, 0.4559], ["C", 0.6667, 0.6667, 0.4559], ["C", 0.8333, 0.0, 0.4559], ["C", 0.6667, 0.1667, 0.4559], ["C", 0.8333, 0.5, 0.4559], ["C", 0.0, 0.8333, 0.4559], ["C", 0.0, 0.3333, 0.4559], ["Si", 0.1667, 0.6667, 0.4163], ["Si", 0.3333, 0.0, 0.4163], ["Si", 0.1667, 0.1667, 0.4163], ["Si", 0.3333, 0.5, 0.4163], ["Si", 0.5, 0.8333, 0.4163], ["Si", 0.5, 0.3333, 0.4163], ["Si", 0.6667, 0.6667, 0.4163], ["Si", 0.8333, 0.0, 0.4163], ["Si", 0.6667, 0.1667, 0.4163], ["Si", 0.8333, 0.5, 0.4163], ["Si", 0.0, 0.8333, 0.4163], ["Si", 0.0, 0.3333, 0.4163], ["C", 1.0, 0.5, 0.4032], ["C", 0.1667, 0.8333, 0.4032], ["C", 0.0, 0.0, 0.4032], ["C", 0.1667, 0.3333, 0.4032], ["C", 0.3333, 0.6667, 0.4032], ["C", 0.3333, 0.1667, 0.4032], ["C", 0.5, 0.5, 0.4032], ["C", 0.6667, 0.8333, 0.4032], ["C", 0.5, 1.0, 0.4032], ["C", 0.6667, 0.3333, 0.4032], ["C", 0.8333, 0.6667, 0.4032], ["C", 0.8333, 0.1667, 0.4032], ["Si", 1.0, 0.5, 0.3635], ["Si", 0.1667, 0.8333, 0.3635], ["Si", 0.0, 0.0, 0.3635], ["Si", 0.1667, 0.3333, 0.3635], ["Si", 0.3333, 0.6667, 0.3635], ["Si", 0.3333, 0.1667, 0.3635], ["Si", 0.5, 0.5, 0.3635], ["Si", 0.6667, 0.8333, 0.3635], ["Si", 0.5, 1.0, 0.3635], ["Si", 0.6667, 0.3333, 0.3635], ["Si", 0.8333, 0.6667, 0.3635], ["Si", 0.8333, 0.1667, 0.3635], ["C", 0.1667, 0.6667, 0.3503], ["C", 0.3333, 0.0, 0.3503], ["C", 0.1667, 0.1667, 0.3503], ["C", 0.3333, 0.5, 0.3503], ["C", 0.5, 0.8333, 0.3503], ["C", 0.5, 0.3333, 0.3503], ["C", 0.6667, 0.6667, 0.3503], ["C", 0.8333, 0.0, 0.3503], ["C", 0.6667, 0.1667, 0.3503], ["C", 0.8333, 0.5, 0.3503], ["C", 0.0, 0.8333, 0.3503], ["C", 0.0, 0.3333, 0.3503], ["H", 0.1667, 0.6667, 0.3278], ["H", 0.3333, 0.0, 0.3278], ["H", 0.1667, 0.1667, 0.3278], ["H", 0.3333, 0.5, 0.3278], ["H", 0.5, 0.8333, 0.3278], ["H", 0.5, 0.3333, 0.3278], ["H", 0.6667, 0.6667, 0.3278], ["H", 0.8333, 0.0, 0.3278], ["H", 0.6667, 0.1667, 0.3278], ["H", 0.8333, 0.5, 0.3278], ["H", 0.0, 0.8333, 0.3278], ["H", 0.0, 0.3333, 0.3278], ["Si", 0.0062, 0.509, 0.0005], ["Si", 0.1688, 0.8397, 0.0005], ["Si", 0.9997, 0.002, 0.0004], ["Si", 0.17, 0.3383, 0.9997], ["Si", 0.3363, 0.6711, 0.0014], ["Si", 0.3359, 0.168, 0.0001], ["Si", 0.5005, 0.5045, 0.9994], ["Si", 0.674, 0.8428, 0.9998], ["Si", 0.5018, 0.0002, 0.0014], ["Si", 0.6661, 0.3327, 0.001], ["Si", 0.8358, 0.6648, 0.9991], ["Si", 0.8347, 0.1774, 0.0002], ["C", 0.1709, 0.6741, 0.0136], ["C", 0.336, 0.0028, 0.0137], ["C", 0.1683, 0.1692, 0.0122], ["C", 0.3351, 0.5029, 0.0139], ["C", 0.5044, 0.8356, 0.0135], ["C", 0.501, 0.3374, 0.0124], ["C", 0.6705, 0.6709, 0.0115], ["C", 0.8374, 0.0093, 0.0131], ["C", 0.6662, 0.1677, 0.0142], ["C", 0.8346, 0.5003, 0.0133], ["C", 0.9995, 0.8345, 0.013], ["C", 0.0042, 0.3397, 0.0127], ["Si", 0.1674, 0.6681, 0.053], ["Si", 0.3336, 0.0002, 0.0531], ["Si", 0.1668, 0.1671, 0.0525], ["Si", 0.3335, 0.5002, 0.053], ["Si", 0.501, 0.8335, 0.053], ["Si", 0.4999, 0.334, 0.0526], ["Si", 0.6674, 0.6673, 0.0522], ["Si", 0.834, 0.0019, 0.0528], ["Si", 0.6665, 0.1665, 0.0533], ["Si", 0.8335, 0.5, 0.0528], ["Si", 0.9995, 0.833, 0.0527], ["Si", 0.0008, 0.3343, 0.0526], ["C", 0.1667, 0.5, 0.0659], ["C", 0.3333, 0.8333, 0.0659], ["C", 0.1667, 1.0, 0.0659], ["C", 0.3333, 0.3333, 0.0659], ["C", 0.5, 0.6667, 0.0659], ["C", 0.5, 0.1667, 0.0659], ["C", 0.6667, 0.5, 0.0659], ["C", 0.8333, 0.8333, 0.0659], ["C", 0.6667, 1.0, 0.0659], ["C", 0.8333, 0.3333, 0.0659], ["C", 0.0, 0.6667, 0.0659], ["C", 0.0, 0.1667, 0.0659], ["Si", 0.1667, 0.5, 0.1056], ["Si", 0.3333, 0.8333, 0.1056], ["Si", 0.1667, 1.0, 0.1056], ["Si", 0.3333, 0.3333, 0.1056], ["Si", 0.5, 0.6667, 0.1056], ["Si", 0.5, 0.1667, 0.1056], ["Si", 0.6667, 0.5, 0.1056], ["Si", 0.8333, 0.8333, 0.1056], ["Si", 0.6667, 1.0, 0.1056], ["Si", 0.8333, 0.3333, 0.1056], ["Si", 0.0, 0.6667, 0.1056], ["Si", 0.0, 0.1667, 0.1056], ["C", 0.1667, 0.6667, 0.1188], ["C", 0.3333, 0.0, 0.1188], ["C", 0.1667, 0.1667, 0.1188], ["C", 0.3333, 0.5, 0.1188], ["C", 0.5, 0.8333, 0.1188], ["C", 0.5, 0.3333, 0.1188], ["C", 0.6667, 0.6667, 0.1188], ["C", 0.8333, 0.0, 0.1188], ["C", 0.6667, 0.1667, 0.1188], ["C", 0.8333, 0.5, 0.1188], ["C", 0.0, 0.8333, 0.1188], ["C", 0.0, 0.3333, 0.1188], ["Si", 0.1667, 0.6667, 0.1584], ["Si", 0.3333, 0.0, 0.1584], ["Si", 0.1667, 0.1667, 0.1584], ["Si", 0.3333, 0.5, 0.1584], ["Si", 0.5, 0.8333, 0.1584], ["Si", 0.5, 0.3333, 0.1584], ["Si", 0.6667, 0.6667, 0.1584], ["Si", 0.8333, 0.0, 0.1584], ["Si", 0.6667, 0.1667, 0.1584], ["Si", 0.8333, 0.5, 0.1584], ["Si", 0.0, 0.8333, 0.1584], ["Si", 0.0, 0.3333, 0.1584], ["C", 1.0, 0.5, 0.1715], ["C", 0.1667, 0.8333, 0.1715], ["C", 0.0, 0.0, 0.1715], ["C", 0.1667, 0.3333, 0.1715], ["C", 0.3333, 0.6667, 0.1715], ["C", 0.3333, 0.1667, 0.1715], ["C", 0.5, 0.5, 0.1715], ["C", 0.6667, 0.8333, 0.1715], ["C", 0.5, 1.0, 0.1715], ["C", 0.6667, 0.3333, 0.1715], ["C", 0.8333, 0.6667, 0.1715], ["C", 0.8333, 0.1667, 0.1715], ["Si", 1.0, 0.5, 0.2112], ["Si", 0.1667, 0.8333, 0.2112], ["Si", 0.0, 0.0, 0.2112], ["Si", 0.1667, 0.3333, 0.2112], ["Si", 0.3333, 0.6667, 0.2112], ["Si", 0.3333, 0.1667, 0.2112], ["Si", 0.5, 0.5, 0.2112], ["Si", 0.6667, 0.8333, 0.2112], ["Si", 0.5, 1.0, 0.2112], ["Si", 0.6667, 0.3333, 0.2112], ["Si", 0.8333, 0.6667, 0.2112], ["Si", 0.8333, 0.1667, 0.2112], ["C", 0.1667, 0.6667, 0.2245], ["C", 0.3333, 0.0, 0.2245], ["C", 0.1667, 0.1667, 0.2245], ["C", 0.3333, 0.5, 0.2245], ["C", 0.5, 0.8333, 0.2245], ["C", 0.5, 0.3333, 0.2245], ["C", 0.6667, 0.6667, 0.2245], ["C", 0.8333, 0.0, 0.2245], ["C", 0.6667, 0.1667, 0.2245], ["C", 0.8333, 0.5, 0.2245], ["C", 0.0, 0.8333, 0.2245], ["C", 0.0, 0.3333, 0.2245], ["H", 0.1667, 0.6667, 0.2469], ["H", 0.3333, 0.0, 0.2469], ["H", 0.1667, 0.1667, 0.2469], ["H", 0.3333, 0.5, 0.2469], ["H", 0.5, 0.8333, 0.2469], ["H", 0.5, 0.3333, 0.2469], ["H", 0.6667, 0.6667, 0.2469], ["H", 0.8333, 0.0, 0.2469], ["H", 0.6667, 0.1667, 0.2469], ["H", 0.8333, 0.5, 0.2469], ["H", 0.0, 0.8333, 0.2469], ["H", 0.0, 0.3333, 0.2469], ["O", 0.8233, 0.6468, 0.6092], ["O", 0.5202, 0.8266, 0.8264], ["O", 0.8018, 0.8093, 0.9199], ["O", 0.401, 0.6839, 0.7398], ["O", 0.8291, 0.2025, 0.966], ["O", 0.792, 0.9404, 0.8727], ["Ge", 0.1343, 0.9303, 0.6327], ["O", 0.9445, 0.2533, 0.8697], ["O", 0.0569, 0.9053, 0.7135], ["O", 0.9939, 0.9955, 0.9657], ["Ge", 0.0875, 0.6123, 0.8323], ["O", 0.9348, 0.3668, 0.8214], ["Ge", 0.6075, 0.9385, 0.7905], ["O", 0.6433, 0.3104, 0.8272], ["O", 0.6368, 0.7881, 0.7863], ["Ge", 0.3407, 0.7904, 0.6511], ["Ge", 0.6496, 0.1602, 0.6249], ["O", 0.8054, 0.1654, 0.6096], ["Ge", 0.3333, 0.5136, 0.9516], ["Ge", 0.075, 0.7624, 0.7251], ["Ge", 0.057, 0.3363, 0.8408], ["O", 0.2972, 0.9246, 0.6487], ["O", 0.1343, 0.8795, 0.8732], ["O", 0.1542, 0.0824, 0.6565], ["O", 0.4624, 0.502, 0.819], ["O", 0.0076, 0.4838, 0.6095], ["O", 0.1779, 0.3385, 0.6079], ["O", 0.0274, 0.3123, 0.6531], ["O", 0.6141, 0.2934, 0.7049], ["Ge", 0.4845, 0.6645, 0.8065], ["O", 0.579, 0.6813, 0.8831], ["O", 0.4995, 0.99, 0.9674], ["O", 0.3289, 0.1776, 0.6097], ["O", 0.1436, 0.2674, 0.8202], ["O", 0.3149, 0.6256, 0.7942], ["O", 0.2214, 0.4623, 0.7074], ["Ge", 0.9346, 0.1027, 0.8857], ["Ge", 0.4082, 0.8548, 0.7321], ["Ge", 0.4491, 0.7106, 0.8993], ["O", 0.3283, 0.0361, 0.6969], ["O", 0.3373, 0.1573, 0.9658], ["O", 0.4911, 0.3038, 0.656], ["Ge", 0.1364, 0.4564, 0.6279], ["O", 0.0104, 0.7016, 0.9153], ["Si", 0.7524, 0.7865, 0.8872], ["O", 0.6467, 0.1391, 0.9244], ["O", 0.5282, 0.5126, 0.6972], ["O", 0.1888, 0.5959, 0.6559], ["Ge", 0.2675, 0.5442, 0.7604], ["Ge", 0.6802, 0.8509, 0.6437], ["O", 0.0053, 0.7947, 0.6553], ["Ge", 0.3115, 0.3446, 0.8028], ["O", 0.7036, 0.7134, 0.657], ["Ge", 0.3889, 0.8551, 0.8448], ["O", 0.5483, 0.0023, 0.7141], ["O", 0.5143, 0.8217, 0.6559], ["Ge", 0.9262, 0.5812, 0.9428], ["Ge", 0.846, 0.9488, 0.9435], ["O", 0.1801, 0.5211, 0.8452], ["O", 0.7915, 0.3712, 0.7742], ["Ge", 0.1794, 0.5881, 0.6934], ["Si", 0.5112, 0.9846, 0.9337], ["O", 0.2288, 0.7918, 0.8279], ["Ge", 0.391, 0.3368, 0.6308], ["Si", 0.9939, 0.7235, 0.8818], ["Si", 0.7497, 0.2678, 0.9455], ["O", 0.1717, 0.0585, 0.9186], ["Ge", 0.1791, 0.0745, 0.6964], ["O", 0.2968, 0.3947, 0.7682], ["O", 0.0956, 0.1259, 0.8713], ["O", 0.6685, 0.8307, 0.6081], ["O", 0.0351, 0.6052, 0.7046], ["O", 0.3379, 0.6654, 0.967], ["O", 0.8397, 0.6505, 0.9645], ["O", 0.1523, 0.8215, 0.6067], ["O", 0.9366, 0.6607, 0.7498], ["O", 0.8427, 0.718, 0.8738], ["O", 0.6939, 0.8703, 0.9657], ["Ge", 0.4597, 0.1895, 0.8352], ["O", 0.9921, 0.5988, 0.863], ["O", 0.6634, 0.3183, 0.9669], ["O", 0.3074, 0.401, 0.6555], ["O", 0.3071, 0.6441, 0.6114], ["O", 0.655, 0.3127, 0.6091], ["O", 0.6209, 0.1318, 0.6607], ["O", 0.8205, 0.0166, 0.6549], ["O", 0.0833, 0.4869, 0.7575], ["O", 0.7388, 0.1044, 0.8032], ["O", 0.9053, 0.1026, 0.9218], ["O", 0.4942, 0.4866, 0.6092], ["O", 0.3632, 0.972, 0.9219], ["O", 0.3255, 0.7668, 0.6934], ["Ge", 0.2513, 0.0048, 0.9442], ["Ge", 0.5153, 0.1153, 0.6914], ["O", 0.0219, 0.9845, 0.6103], ["O", 0.8377, 0.411, 0.9261], ["O", 0.3607, 0.2112, 0.8079], ["O", 0.9964, 0.6197, 0.8029], ["O", 0.0211, 0.5328, 0.9665], ["Ge", 0.9572, 0.5365, 0.77], ["Ge", 0.3391, 0.4054, 0.6925], ["Ge", 0.832, 0.669, 0.6453], ["O", 0.3626, 0.7733, 0.8773], ["O", 0.1662, 0.8504, 0.9658], ["O", 0.4912, 0.9444, 0.7674], ["O", 0.2368, 0.82, 0.7439], ["O", 0.4849, 0.5073, 0.9648], ["O", 0.1834, 0.3563, 0.965], ["Ge", 0.2069, 0.0605, 0.8825], ["O", 0.3771, 0.1819, 0.868], ["O", 0.7818, 0.5175, 0.6666], ["O", 0.3329, 0.5446, 0.9157], ["O", 0.4823, 0.0384, 0.8376], ["Ge", 0.762, 0.2809, 0.8061], ["Ge", 0.0012, 0.1402, 0.6617], ["Ge", 0.612, 0.4204, 0.6821], ["O", 0.0357, 0.1261, 0.6966], ["O", 0.5078, 0.0057, 0.6083], ["O", 0.5382, 0.8582, 0.922], ["O", 0.303, 0.2507, 0.7104]]}, "definitions": "The barrier for holes is the channel's valence edge less the insulator's, and that for electrons is the insulator's conduction edge less the channel's. By our own rule, the glass's valence edge passes over one filled level for every 20 anions, which in oxides usually puts it 0.2 to 0.7 eV under the highest, and with nitrogen can put it further. Its conduction edge passes over up to as many empty levels that are spread over fewer than ten atoms.", "run_times": ["r²SCAN and HSE06 on the channel's crystal (8 atoms): 8 s on 16 vCPUs (Intel Xeon).", "melt, quench and vibrations of the glass with PET-MAD, 6 runs (114 atoms): 1,705 to 5,040 s each on 4 vCPUs (AMD EPYC, Intel Xeon).", "r²SCAN relaxation of the glass in the DFT code, 6 runs (114 atoms): 172 to 354 s each on 16 vCPUs (AMD EPYC, Intel Xeon).", "levels of the glass in the DFT code, once with HSE06 and twice with dielectric-dependent PBE0, 6 runs (114 atoms): 438 to 730 s each on 16 vCPUs (AMD EPYC, Intel Xeon).", "melt and quench of the insulator on the channel with PET-MAD, 10 runs (288 atoms): 1,258 to 2,135 s each on 16 vCPUs (AMD EPYC).", "r²SCAN relaxation of the stack in the DFT code, 10 runs (384 atoms): 231 to 1,020 s each on 16 vCPUs (Intel Xeon)."]}